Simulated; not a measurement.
{"material": "amorphous Y₅₁La₄₀Nb₉ oxide", "family": "amorphous high-κ oxides", "design": {"base": "Y", "second": "La", "second_percent": 40, "third": "Nb", "third_percent": 9, "fourth": null, "fourth_percent": 0, "nitrogen": 0}, "nominal_atomic_percent": {"La": 15.44, "Nb": 3.47, "O": 61.39, "Y": 19.69}, "method": "One cell of this glass, which learned potentials quenched from the melt and DFT then relaxed. One cell's values scatter about the glass's. Springs kept the hot anions from pairing. So fast a quench leaves more disorder than a real glass has, and the composition may really crystallise or unmix. VASP then calculated the cells in r²SCAN+rVV10 at one k-point, without spin. A cell counts as relaxed if no force is over 0.15 eV/Å. A learned potential proposes how the ions follow a strain or a field, and directions in which it slides are pinned. That can leave one cell's modulus a fifth too high. The moduli are Voigt's averages, an upper bound. Neighbours are counted within 1.32 times the cation's usual distance to its three nearest anions, and their means are over the cations. The mean bond length averages each kind of bond's median. The formation energy is from the elements' crystals and molecules, whose runs had their own cutoff and k-meshes, with no correction. The electrons' responses are plain r²SCAN's. The spectrum is of independent electrons on a finer mesh, with the empty bands raised by HSE06's shift. Tauc's line is fitted where α is 30,000 to 200,000 per cm, and no gap is given where it ends well below the cells' lowest transitions. The index is at 633 nm, from ε∞ in a finite field, with that spectrum's dispersion.", "check_against_measurements": {"summary": "Against measurements on dense films and bulk glasses of oxides and oxynitrides, this method's mean error, and its root-mean-square error in a change, were: density 1% low and 5% (45 cases); Young's modulus 18% low and 21% (29 cases); index 1% high and 3% (34 cases); dielectric constant κ 3% low and 37% (76 cases); Tauc gap 13% low and 23% (31 cases, and 1 with no value). Over amorphous materials of all sorts, they were 1% high and 2% for 50 bond lengths, and 1% high and 13% for 53 coordination numbers. No formation energy or thermal conductivity was compared.", "properties": {"density": {"bar": "met", "least_change_taken_as_resolved": "12%"}, "Young's modulus": {"bar": "missed, with an error in a change of 21% (23% among films), against a bar of 11% and 64% for predicting no change", "least_change_taken_as_resolved": "26%"}, "refractive index": {"bar": "missed, with an error in a change of 4.1% among films, against a bar of 3.5% and 19% for predicting no change", "least_change_taken_as_resolved": "7%"}, "dielectric constant κ": {"bar": "missed, with an error in a change of 37% (45% among films), against a bar of 15% and 90% for predicting no change", "least_change_taken_as_resolved": "57%"}, "Tauc gap": {"bar": "missed, with an error in a change of 23%, against a bar of 9% and 39% for predicting no change", "least_change_taken_as_resolved": "26%"}, "mean bond length": {"bar": "missed, with an error in a change of 2.7% among films, against a bar of 2% and 22% for predicting no change", "least_change_taken_as_resolved": "4%"}, "mean coordination number": {"bar": "missed, with an error in a change of 13% (15% among films), against a bar of 10% and 69% for predicting no change", "least_change_taken_as_resolved": "17%"}}}, "known_limit": "In the comparison with measurements, five of nine films with much La or Zr had a calculated κ of 1.6 to 1.8 times the measured one, though two of LaLuO₃ had a third too little. So a rise in κ that comes from adding either may not be real.", "atoms_in_the_cell": {"La": 15, "Nb": 4, "O": 61, "Y": 19}, "density_g_per_cm3": 5.712, "youngs_modulus_gpa": 90.068, "mean_coordination": 6.421, "mean_bond_length_angstrom": 2.344, "formation_energy_ev_per_atom": -3.661, "bulk_modulus_gpa": 103.336, "shear_modulus_gpa": 33.242, "failures": [], "structure_from_the_learned_potential": {"cubic_cell_side_angstrom": 11.482, "positions_angstrom": {"La": [[1.66, 7.347, 10.327], [2.388, 1.487, 6.678], [1.394, 5.196, 2.619], [9.618, 7.058, 8.25], [2.213, 11.335, 10.484], [6.785, 8.091, 3.325], [11.075, 9.113, 1.354], [4.651, 5.791, 1.176], [10.524, 1.727, 0.636], [2.314, 3.375, 10.66], [8.142, 11.214, 2.701], [10.296, 2.006, 8.3], [3.488, 7.213, 4.985], [4.774, 9.122, 9.212], [10.704, 2.001, 4.639]], "Nb": [[7.485, 3.702, 7.675], [6.584, 7.582, 6.556], [7.522, 8.1, 11.358], [1.277, 10.427, 4.12]], "O": [[11.083, 6.816, 2.8], [8.662, 4.96, 3.244], [6.458, 9.615, 0.421], [10.528, 5.972, 6.306], [3.889, 0.517, 2.197], [6.434, 6.301, 4.939], [3.312, 5.261, 6.394], [4.136, 1.524, 10.686], [8.79, 6.57, 10.656], [1.533, 8.788, 5.388], [3.516, 9.358, 11.14], [6.157, 7.288, 10.348], [0.499, 3.248, 3.235], [9.324, 11.348, 7.619], [3.3, 11.257, 8.323], [0.586, 0.508, 3.249], [5.926, 2.506, 3.472], [2.604, 8.404, 8.482], [6.096, 3.919, 9.242], [9.509, 0.821, 10.176], [7.391, 1.885, 8.077], [5.938, 10.398, 3.144], [6.134, 4.007, 0.864], [2.844, 11.106, 4.993], [8.789, 3.449, 6.272], [5.271, 0.832, 6.476], [11.129, 7.123, 0.087], [9.143, 4.116, 0.562], [3.311, 3.025, 8.308], [5.898, 3.996, 6.665], [3.776, 5.431, 3.41], [10.921, 8.949, 7.636], [3.483, 5.583, 10.29], [9.268, 1.81, 2.847], [5.587, 8.7, 5.41], [3.29, 2.336, 4.632], [1.973, 9.585, 2.556], [7.695, 6.002, 7.325], [8.786, 7.839, 5.235], [7.158, 1.232, 0.964], [1.371, 6.097, 4.839], [10.888, 9.587, 3.917], [5.116, 7.18, 7.626], [6.188, 11.14, 9.173], [3.306, 3.486, 1.405], [8.855, 4.217, 9.05], [8.604, 9.274, 10.24], [0.263, 11.354, 5.813], [6.996, 6.561, 1.23], [4.615, 7.83, 2.53], [0.476, 2.937, 6.586], [0.32, 5.924, 8.81], [0.562, 9.645, 10.708], [1.335, 1.45, 0.529], [9.703, 11.016, 1.013], [8.206, 11.226, 5.054], [1.026, 4.913, 0.319], [8.689, 8.383, 1.634], [7.512, 8.964, 7.444], [0.616, 0.181, 8.655], [11.426, 2.979, 10.051]], "Y": [[9.807, 10.049, 5.915], [9.382, 6.228, 1.599], [7.739, 3.262, 2.296], [11.206, 7.5, 4.802], [4.71, 3.984, 4.772], [7.636, 11.329, 10.815], [7.167, 11.296, 7.074], [4.894, 0.567, 4.332], [1.559, 9.896, 7.361], [4.222, 9.806, 1.71], [4.431, 5.069, 8.279], [10.42, 10.375, 9.38], [5.065, 2.055, 1.085], [10.714, 4.974, 10.54], [7.37, 4.882, 10.738], [5.042, 1.577, 8.689], [1.028, 5.05, 6.776], [8.59, 5.509, 5.28], [2.181, 1.888, 2.573]]}}, "structure_relaxed_by_dft": {"cubic_cell_side_angstrom": 11.418, "positions_angstrom": {"La": [[1.688, 7.295, 10.306], [2.368, 1.443, 6.662], [1.373, 5.178, 2.615], [9.521, 7.043, 8.243], [2.215, 11.257, 10.43], [6.727, 8.038, 3.278], [11.015, 9.064, 1.366], [4.589, 5.73, 1.148], [10.47, 1.746, 0.671], [2.326, 3.362, 10.578], [8.126, 11.124, 2.678], [10.247, 2.036, 8.272], [3.499, 7.177, 4.994], [4.767, 9.06, 9.16], [10.623, 1.977, 4.636]], "Nb": [[7.465, 3.687, 7.629], [6.608, 7.64, 6.48], [7.461, 8.047, 11.264], [1.247, 10.362, 4.123]], "O": [[10.973, 6.744, 2.838], [8.44, 5.003, 3.228], [6.336, 9.538, 0.293], [10.439, 5.919, 6.285], [3.846, 0.483, 2.176], [6.307, 6.351, 4.934], [3.318, 5.231, 6.363], [4.132, 1.49, 10.617], [8.769, 6.537, 10.595], [1.528, 8.723, 5.376], [3.452, 9.204, 11.076], [6.173, 7.168, 10.193], [0.423, 3.215, 3.121], [9.293, 11.332, 7.57], [3.294, 11.112, 8.27], [0.56, 0.494, 3.223], [5.86, 2.451, 3.431], [2.618, 8.251, 8.389], [6.065, 3.881, 9.171], [9.446, 0.846, 10.128], [7.367, 1.865, 8.043], [5.914, 10.315, 3.055], [6.095, 3.97, 0.835], [2.862, 11.004, 4.939], [8.763, 3.403, 6.217], [5.226, 0.875, 6.438], [11.049, 7.069, 0.168], [9.104, 4.107, 0.593], [3.297, 3.022, 8.251], [5.911, 3.983, 6.581], [3.735, 5.379, 3.406], [10.86, 8.901, 7.605], [3.544, 5.567, 10.244], [9.193, 1.804, 2.852], [5.643, 8.874, 5.447], [3.223, 2.294, 4.602], [1.922, 9.503, 2.544], [7.631, 5.96, 7.314], [8.662, 7.786, 5.207], [7.13, 1.22, 0.95], [1.368, 6.065, 4.834], [10.789, 9.523, 3.92], [5.112, 7.205, 7.527], [6.155, 11.06, 9.075], [3.299, 3.455, 1.411], [8.84, 4.2, 9.005], [8.579, 9.218, 10.177], [0.29, 11.277, 5.793], [6.924, 6.536, 1.182], [4.54, 7.774, 2.549], [0.473, 2.922, 6.546], [0.329, 5.906, 8.778], [0.569, 9.561, 10.63], [1.341, 1.427, 0.519], [9.676, 10.952, 0.979], [8.177, 11.181, 5.011], [1.152, 5.007, 0.274], [8.595, 8.376, 1.629], [7.648, 8.932, 7.413], [0.635, 0.211, 8.63], [11.401, 2.992, 10.036]], "Y": [[9.729, 9.975, 5.917], [9.29, 6.205, 1.607], [7.665, 3.237, 2.295], [11.13, 7.446, 4.816], [4.643, 3.922, 4.756], [7.582, 11.274, 10.725], [7.128, 11.247, 7.015], [4.871, 0.508, 4.308], [1.564, 9.773, 7.352], [4.15, 9.721, 1.691], [4.463, 5.124, 8.232], [10.368, 10.347, 9.343], [5.038, 2.016, 1.086], [10.682, 4.979, 10.514], [7.328, 4.866, 10.662], [5.043, 1.603, 8.626], [1.033, 5.026, 6.777], [8.496, 5.473, 5.272], [2.161, 1.863, 2.558]]}}, "run_times": ["melt and quench on the learned potential PET-MAD-S 1.6 (with VASP's single points, to correct its pressure), 6 runs (98 to 99 atoms): 4,342 to 7,647 s each on 4 vCPUs (AMD EPYC, Intel Xeon).", "r²SCAN+rVV10 relaxation in VASP, 6 runs (98 to 99 atoms): 472 to 1,072 s each on 16 vCPUs (AMD EPYC).", "r²SCAN response to a field in VASP, 4 runs (98 to 99 atoms): 4,405 to 5,550 s each on 16 vCPUs (AMD EPYC).", "r²SCAN response to a field in VASP (again, by damped steps, as the Born charges had missed their sum rule) (99 atoms): 5,029 s on 16 vCPUs (AMD EPYC).", "r²SCAN+rVV10 force constants in VASP, 4 runs (98 to 99 atoms): 792 to 1,850 s each on 16 vCPUs (AMD EPYC).", "r²SCAN+rVV10 elastic constants in VASP, 6 runs (98 to 99 atoms): 1,359 to 2,633 s each on 16 vCPUs (AMD EPYC, Intel Xeon).", "HSE06 levels in VASP, 4 runs (98 to 99 atoms): 451 to 754 s each on 16 vCPUs (AMD EPYC, Intel Xeon).", "r²SCAN optical spectrum in VASP, 4 runs (98 to 99 atoms): 1,222 to 1,973 s each on 16 vCPUs (AMD EPYC, Intel Xeon)."]}